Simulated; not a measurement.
{"formula": "CsCdAuS2", "space_group": "Cmme", "property": "the band gap in LAK, TASK, mTASK or HLE17, semilocal stand-ins for a hybrid", "method": {"name": "a meta-GGA made for gaps, starting from the crystal as relaxed in r²SCAN+rVV10", "program": "VASP 6.6.1", "settings": {"functional": "HLE17"}, "run_in": "HLE17", "in_general": "Each meta-GGA is self-consistent on the ground state's structure and magnetic order, without spin–orbit coupling. In our tests against measured gaps, mean errors for s–p semiconductors and wide-gap insulators were: TASK +0.1 and −0.5 eV, mTASK +0.4 and +0.5, LAK −0.2 and −2.4, HLE17 −0.3 and −1.7, and r²SCAN −0.6 and −2.5. All were low for oxides with empty d shells, and TASK averaged −0.7 in oxides and fluorides. VASP gives the levels, and our own scripts find the band edges. Any check in GPAW calls Libxc through a wrapper of our own for LAK and HLE17, and makes some of its PAW files afresh.", "caveats": ["HLE17's authors scaled its exchange and correlation empirically, partly to match semiconductors' measured band gaps, and this crystal may have been among those used."]}, "structure": {"cell": {"a": 6.532, "b": 13.949, "c": 6.056}, "sites": [["Cs", "4g", 0, 0.25, 0.2713], ["Cd", "4a", 0.25, 0, 0], ["Au", "4d", 0, 0, 0.5], ["S", "8m", 0, 0.1103, 0.7869]], "relaxed_in": "r²SCAN+rVV10", "starting_structure": "a measured one from the Crystallography Open Database"}, "values": {"band_gap_in_HLE17_in_eV": 2.98, "excess_of_the_least_direct_gap_over_the_band_gap_in_HLE17_in_eV": 0.2}, "notes_on_the_results": {"notes": ["Band gap in HLE17, by VASP, on the structure that r²SCAN+rVV10 gave: 2.98 eV, indirect, from the zone-boundary point k = (0, 0, 0.5) to Γ. The least direct gap is 3.18 eV, at Γ. Here k is in the reciprocal axes of the conventional cell.", "Band gap in r²SCAN+rVV10 itself, by our DFT code in the ground state: 2.53 eV, indirect, from the zone-boundary point k = (0, 0, 0.5) to a point near k = (0, 0, 0.11)."]}, "run_times": {"this_calculation": ["VASP, HLE17 ground state and band-edge search (10 atoms, 36 k-points): 4.3 min on 16 vCPUs (AMD EPYC)."]}}